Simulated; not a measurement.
{"series": "Knocking Hf, kicked with any ligands of its own, off amorphous HfO₂ with 6.7 OH per nm², along the normal, after a modification (2 in the cell, or 1.7 per nm²)", "what_changes": "the modifier, and with it the site", "about": "These values are gathered from the members' own records, and the series may have further members that aren't given here. A pair of members is compared in the methods that have both. The methods disagree on it if two put it in opposite orders, each by more than any stated margin, and it's otherwise too close to tell if one is within that margin. Signs are counted likewise. A percentage is null where the mean size is within the margin. Agreement between methods doesn't show that they're right.", "quantities": [{"quantity": "the least kick that takes it off, in eV", "methods_and_checks": ["Molecular dynamics in r²SCAN in VASP, on few k-points, with each threshold found to within 3%. Where surfaces are compared, each has one site, chosen for its few bonds to the host, and beside a foreign atom if any is. It needn't be the easiest site. A group's atoms all get the same velocity, and the threshold for a recoil of just one of them could be quite different. A sample was searched again in other functionals. Three thresholds in r²SCAN were checked against electron-beam damage. A threshold's largest part is the energy to free an atom, which was checked by 24 elements' cohesive energies, without zero-point or spin–orbit terms. In r²SCAN those are a mean of 0.36 eV (6%) off, and the differences between elements 0.51 eV (25%), of which 94% have the right sign. The three thresholds meet the marks that were set beforehand, and those differences miss theirs, of 20%. Neither check has a surface of this sort, so it's unchecked."], "members": [{"member": "OH replaced by Br: HfBr from atom 63, with 5 bonds to O", "note": "HfBrO(OH)₂ leaves. Its own record lists doubts.", "r²SCAN": 16.2}, {"member": "OH replaced by Cl: Hf from atom 82, with 7 bonds to Cl and O", "note": "HfCl(OH)₃ leaves. Its own record lists doubts.", "r²SCAN": 12.3}, {"member": "OH replaced by F: HfF from atom 78, with 5 bonds to O", "note": "HfFO(OH) leaves. Its own record lists doubts.", "r²SCAN": 17.1}, {"member": "added HF: HfF(OH) from atom 63, with 4 bonds to O", "note": "HfF(OH)₃ leaves. Its own record lists doubts.", "r²SCAN": 10.4}]}, {"quantity": "the frozen removal energy, in eV", "methods_and_checks": ["In VASP, on few k-points. The energy to take the kicked atoms far away with every atom frozen, theirs and the slab's, as single points on the r²SCAN structure. The slab and the free atoms are each neutral, and each the lowest that a few starting spins led to. The other methods start from r²SCAN's electronic states, and only rVV10 has long-range dispersion. Nothing relaxes, so it's more than a desorption energy. It can't be measured."], "members": [{"member": "OH replaced by Br: HfBr from atom 63, with 5 bonds to O", "note": "Its own record lists doubts.", "r²SCAN": 20.12, "r²SCAN+rVV10": 20.45, "PBEsol": 20.1, "RPBE": 18.0, "HSE06": 19.97}, {"member": "OH replaced by Cl: Hf from atom 82, with 7 bonds to Cl and O", "note": "Its own record lists doubts.", "r²SCAN": 24.89, "r²SCAN+rVV10": 25.2, "PBEsol": 24.7, "RPBE": 22.27, "HSE06": 25.17}, {"member": "OH replaced by F: HfF from atom 78, with 5 bonds to O", "note": "Its own record lists doubts.", "r²SCAN": 19.77, "r²SCAN+rVV10": 20.13, "PBEsol": 19.44, "RPBE": 17.44, "HSE06": 19.84}, {"member": "added HF: HfF(OH) from atom 63, with 4 bonds to O", "note": "Its own record lists doubts.", "r²SCAN": 15.92, "r²SCAN+rVV10": 16.25, "PBEsol": 15.64, "RPBE": 13.7, "HSE06": 15.88}], "agreement": {"margin": 0.1, "all methods": {"on_each_member's_sign": {"agree": 4, "disagree": 0}, "on_each_pair's_order": {"agree": 6, "disagree": 0}}, "r²SCAN+rVV10 against r²SCAN": {"on_each_member's_sign": {"agree": 4, "disagree": 0}, "on_each_pair's_order": {"agree": 6, "disagree": 0}, "mean_difference": 0.332, "mean_absolute_difference_as_percent_of_the_mean_size": 1.6, "mean_absolute_difference_in_changes_between_members_as_percent_of_their_mean_size": 0.6}, "PBEsol against r²SCAN": {"on_each_member's_sign": {"agree": 4, "disagree": 0}, "on_each_pair's_order": {"agree": 6, "disagree": 0}, "mean_difference": -0.205, "mean_absolute_difference_as_percent_of_the_mean_size": 1.0, "mean_absolute_difference_in_changes_between_members_as_percent_of_their_mean_size": 3.7}, "RPBE against r²SCAN": {"on_each_member's_sign": {"agree": 4, "disagree": 0}, "on_each_pair's_order": {"agree": 6, "disagree": 0}, "mean_difference": -2.32, "mean_absolute_difference_as_percent_of_the_mean_size": 11.5, "mean_absolute_difference_in_changes_between_members_as_percent_of_their_mean_size": 5.9}, "HSE06 against r²SCAN": {"on_each_member's_sign": {"agree": 4, "disagree": 0}, "on_each_pair's_order": {"agree": 6, "disagree": 0}, "mean_difference": 0.04, "mean_absolute_difference_as_percent_of_the_mean_size": 0.7, "mean_absolute_difference_in_changes_between_members_as_percent_of_their_mean_size": 5.1}}}]}